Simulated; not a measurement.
{"formula": "NH4Ho(SO4)2·H2O", "space_group": "P2_1/c", "property": "effective masses", "method": {"name": "r²SCAN without spin–orbit coupling or phonons, as the bare bands' conductivity masses, averaged over each edge's carriers at 300 K", "program": "Our DFT code and BoltzTraP2 26.3.1"}, "notes": ["A carrier's mass is the harmonic mean over directions.", "The distance to the next band is the least at one k-point, among the states within 0.1 eV of the edge.", "A density-of-states mass gives the effective density of states at 300 K, and can lie under the conductivity mass where a band isn't parabolic.", "Real 4f levels, which are left out, can lie within the gap, and then take the place of a band edge.", "The remaining notes are on the crystal's structure and ground state.", "Ho is calculated as trivalent, with its 4f electrons held in the core, so their moment and levels are left out. Its PAW file is pslibrary's, regenerated with an added f projector that was set by agreement with VASP.", "The gap in r²SCAN is usually too narrow, but the 4f levels that are left out, above all Pr's and Tb's, can really lie inside a wide gap, and make the real one narrower still."], "caution": "Some of these results are doubtful; see the notes after them.", "values": {"electron_mass_mₑ": 0.55, "electron_masses_by_direction_mₑ": {"along b": 0.55, "along a": 0.55, "normal to the ab plane": 0.56}, "electron_density_of_states_mass_mₑ": 0.55, "effective_density_of_conduction_states_at_300_K_per_cm3": 1e+19, "conduction_bottom_at": "Γ", "distance_to_the_next_conduction_band_eV": 0.23, "hole_mass_mₑ": 22, "hole_masses_by_direction_mₑ": {"at 19° from the normal to the bc plane": 14, "along b": 21, "at 19° from c": 48}, "hole_density_of_states_mass_mₑ": 14, "effective_density_of_valence_states_at_300_K_per_cm3": 1.3e+21, "valence_top_at": "Γ", "distance_to_the_next_valence_band_eV": 0.0}, "structure": {"cell": {"a": 10.159, "b": 8.322, "c": 10.256, "beta": 119.44}, "sites": [["N", "4e", 0.2079, 0.1677, 0.1771], ["H", "4e", 0.1, 0.1722, 0.1607], ["H", "4e", 0.232, 0.0564, 0.1523], ["H", "4e", 0.2173, 0.2485, 0.6097], ["H", "4e", 0.2834, 0.1985, 0.2868], ["H", "4e", 0.3108, 0.5251, 0.4679], ["H", "4e", 0.4374, 0.5609, 0.6283], ["Ho", "4e", 0.2549, 0.6384, 0.0376], ["S", "4e", 0.0589, 0.6365, 0.1832], ["S", "4e", 0.4944, 0.2062, 0.5989], ["O", "4e", 0.0744, 0.7421, 0.5849], ["O", "4e", 0.0795, 0.7132, 0.3219], ["O", "4e", 0.0946, 0.0654, 0.3945], ["O", "4e", 0.1757, 0.5141, 0.2137], ["O", "4e", 0.3329, 0.5869, 0.5569], ["O", "4e", 0.3758, 0.6231, 0.9004], ["O", "4e", 0.4012, 0.0884, 0.626], ["O", "4e", 0.4035, 0.2079, 0.9583], ["O", "4e", 0.4466, 0.6789, 0.2745]], "relaxed_in": "r²SCAN", "starting_structure": "a measured one from the Crystallography Open Database"}, "ground_state": {"method": "r²SCAN", "program": "our DFT code", "energy_above_hull_meV_per_atom": 0, "magnetic_order_without_4f_moments": "none"}, "notes_on_the_results": {"on_the_method": {"known_error": "We have no test on bands as narrow as its holes', whose masses depend strongly on the functional, and whose real carriers often hop as small polarons."}}, "run_times": {"this_property": ["Our DFT code, r²SCAN single point with band energies, 6 runs (76 atoms, 16 k-points): from 11 s (bands at 1 k-point) to 2.1 min (bands at 320 k-points) on 16 vCPUs (AMD EPYC), summing to 7.2 min.", "BoltzTraP2, band interpolation and Boltzmann transport (76 atoms, 20 bands, 273 irreducible k-points): 5 s on 4 vCPUs (AMD EPYC).", "Together these used 1.9 vCPU-hours."]}}